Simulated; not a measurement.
{"material": "Cu₂Sb on Si(001)", "family": "metallic compounds on silicon and germanium", "design": {"semiconductor": "Si", "face": "(001)", "contact": "Cu2Sb"}, "name": "Cu₂Sb on Si(001)", "semiconductor": "Si", "semiconductor_face": "(001)", "contact": "Cu2Sb", "contact_structure": "relaxed from COD 9008317", "contact_space_group": "P4/nmm", "spin": "none, so any magnetic order is left out", "terminating_element": null, "segregated_element": null, "method": "Periodic cells of alternating semiconductor and contact, each with two interfaces and its own orientation of the contact, which takes the strain. The learned potential PET-MAD chose each cell's endings and arrangement. Our DFT code then relaxed all but the semiconductor's middle in r²SCAN (PAW, 480 eV). A barrier joins r²SCAN's Fermi level to the bulk's HSE06 band edges through the electrostatic potential in that middle, with spin–orbit coupling in the valence edge. It and the interface energy are means of the cell's two interfaces. The interface energy is against the bulk semiconductor and the strained contact, whose strain energy is the learned potential's, at the chemical potentials given, which are in the middle of any range that is left free, and against the pure element for any added atoms. That with no reservoir has each cell at the potentials that favour it least, of those that the two crystals allow. A relaxation has settled once its forces are under 0.12 eV/Å and the next step promises under 0.03 eV, or once they are under 0.35 eV/Å and two steps have gained under 0.03 eV.", "check_against_measurements": {"summary": "This method failed its comparison with measurements on such contacts. Against published barriers of 12 compound contacts on Si and Ge, half of them sputtered nitrides and most with one reading, it was 0.30 eV off (root mean square). The difference between two contacts was 0.36 eV off, which is worse than the 0.26 eV of predicting none, and had the right sign in only 7 of 18 pairs that differ by 0.2 eV or more. Three of the nitrides, including the worst miss, had an amorphous layer at the interface, which the calculation lacks, but it fails without them too. SiGe and interface energies are unchecked. So these values are this method's, and aren't known to be a real contact's.", "properties": {}}, "notes": ["every interface is clean and at 0 K; the search lets the outer 3 to 4 Å of each crystal mix, which for a reactive metal can take up most or all of the contact, as that may be only 11 Å thick", "the search is short and can miss the lowest arrangement, and the barriers have no image lowering or band bending", "the k-mesh is shifted to leave out the zone's centre, so states at a band's very edge aren't sampled; a negative barrier means that the Fermi level lies in the band, and its size is rough", "VASP supplied the band edges' small steps from the k-mesh to the true extrema, and the spin–orbit shift"], "electron_barrier_eV": 0.43, "hole_barrier_eV": 0.69, "hse06_band_gap_eV": 1.12, "interface_energy_J_per_m2": 0.73, "interface_energy_with_no_reservoir_J_per_m2": 0.73, "values_are": "means over the cells", "cells_without_a_result": 0, "barrier_standard_error_eV": 0.13, "barrier_standard_error_is": "from these cells' scatter", "chemical_potentials_against_the_elements_eV": {"Si": 0.0, "Cu": 0.03, "Sb": 0.03}, "cells": [{"contact_face": "(001)", "contact_strains_percent": [-3.9, -3.9], "area_angstrom2": 59.2, "formula": "Cu42Sb16Si64", "electron_barrier_eV": 0.19, "hole_barrier_eV": 0.93, "interface_energy_J_per_m2": 0.62, "k_mesh": [4, 4, 1], "largest_force_eV_per_angstrom": 0.034, "relaxation_settled": true, "thickest_mixed_layer_angstrom": 0.1, "contact_atoms": 58, "contact_atoms_over_3.6_angstrom_from_the_semiconductors": 32, "structure_from_the_learned_potential": {"lattice_angstrom": [[7.693, 0.0, 0.0], [0.0, 7.693, 0.0], [-1.994, 3.834, 36.153]], "species": ["Sb", "Sb", "Sb", "Sb", "Cu", "Cu", "Cu", "Cu", "Cu", "Cu", "Cu", "Cu", "Cu", "Cu", "Cu", "Si", "Si", "Si", "Si", "Cu", "Cu", "Si", "Si", "Si", "Si", "Si", "Si", "Si", "Si", "Si", "Si", "Si", "Si", "Si", "Si", "Si", "Si", "Si", "Si", "Si", "Si", "Si", "Si", "Si", "Si", "Si", "Si", "Si", "Si", "Si", "Si", "Si", "Si", "Si", "Si", "Si", "Si", "Si", "Si", "Si", "Si", "Si", "Si", "Si", "Si", "Si", "Si", "Si", "Si", "Si", "Si", "Si", "Si", "Si", "Si", "Si", "Si", "Cu", "Cu", "Si", "Si", "Si", "Si", "Cu", "Cu", "Cu", "Cu", "Cu", "Cu", "Cu", "Cu", "Cu", "Cu", "Cu", "Sb", "Sb", "Sb", "Sb", "Sb", "Sb", "Sb", "Sb", "Cu", "Cu", "Cu", "Cu", "Cu", "Cu", "Cu", "Cu", "Cu", "Cu", "Cu", "Cu", "Cu", "Cu", "Cu", "Cu", "Sb", "Sb", "Sb", "Sb"], "cartesian_positions_angstrom": [[5.788, 3.846, -13.805], [5.79, 0.012, -13.804], [1.959, 7.658, -13.59], [1.959, 3.89, -13.587], [0.114, 1.926, -13.444], [3.796, 1.925, -13.458], [0.06, 5.774, -13.411], [5.666, 5.775, -12.063], [5.794, 1.93, -11.991], [3.854, 3.863, -11.784], [3.854, 7.683, -11.784], [0.013, 3.839, -11.733], [0.014, 0.015, -11.733], [1.94, 5.774, -11.607], [1.935, 1.928, -11.567], [7.555, 5.777, -10.306], [3.965, 5.776, -10.308], [3.994, 1.929, -10.29], [7.574, 1.93, -10.278], [5.754, 7.691, -10.245], [5.754, 3.86, -10.243], [1.912, 5.771, -8.992], [1.939, 1.924, -8.98], [5.759, 5.774, -8.706], [5.781, 1.926, -8.687], [1.926, 3.852, -7.595], [1.925, 7.69, -7.594], [5.772, 3.853, -7.357], [5.772, 7.691, -7.356], [3.793, 3.848, -6.122], [3.792, -0.001, -6.123], [0.058, 3.848, -6.122], [0.057, -0.001, -6.122], [3.846, 5.77, -4.76], [3.846, 1.923, -4.76], [0.0, 5.77, -4.76], [0.0, 1.923, -4.76], [5.77, 1.923, -3.4], [5.77, 5.77, -3.4], [1.923, 1.923, -3.4], [1.923, 5.77, -3.4], [5.77, 3.846, -2.04], [5.77, 7.693, -2.04], [1.923, 3.846, -2.04], [1.923, 7.693, -2.04], [0.0, 0.0, -0.68], [0.0, 3.846, -0.68], [3.846, 0.0, -0.68], [3.846, 3.846, -0.68], [0.0, 1.923, 0.68], [0.0, 5.77, 0.68], [3.846, 1.923, 0.68], [3.846, 5.77, 0.68], [1.923, 5.77, 2.04], [1.923, 1.923, 2.04], [5.77, 5.77, 2.04], [5.77, 1.923, 2.04], [1.923, 7.693, 3.4], [1.923, 3.846, 3.4], [5.77, 7.693, 3.4], [5.77, 3.846, 3.4], [3.846, 3.846, 4.76], [3.846, 0.0, 4.76], [0.0, 3.846, 4.76], [0.0, 0.0, 4.76], [3.787, 5.77, 6.124], [3.787, 1.921, 6.124], [7.748, 5.77, 6.123], [7.749, 1.921, 6.123], [5.768, 1.916, 7.354], [5.767, 5.771, 7.354], [1.92, 5.768, 7.596], [1.92, 1.914, 7.597], [5.762, 3.844, 8.685], [5.785, 7.69, 8.704], [1.909, 3.84, 8.978], [1.938, 7.686, 8.991], [5.786, 5.775, 10.244], [5.783, 1.912, 10.245], [3.966, 3.842, 10.274], [7.55, 3.843, 10.289], [7.579, 7.689, 10.306], [3.986, 7.688, 10.303], [1.911, 3.845, 11.568], [1.908, -0.003, 11.61], [3.836, 5.752, 11.735], [3.832, 1.927, 11.733], [-0.004, 5.776, 11.783], [-0.006, 1.905, 11.782], [5.746, 3.842, 11.987], [5.879, 7.689, 12.061], [3.793, 7.686, 13.413], [0.05, 3.84, 13.457], [3.736, 3.839, 13.446], [1.89, 5.804, 13.591], [1.89, 1.88, 13.587], [5.75, 1.926, 13.804], [5.752, 5.758, 13.803], [3.819, -0.007, 16.179], [3.802, 3.845, 16.163], [7.656, -0.005, 16.128], [7.671, 3.843, 16.18], [1.876, 1.896, 16.321], [1.876, 5.788, 16.333], [5.747, 1.915, 16.409], [5.749, 5.77, 16.407], [3.786, 1.919, 18.062], [3.804, 5.763, 18.071], [7.682, 1.904, 18.079], [7.668, 5.777, 18.089], [1.868, 0.008, 18.074], [1.881, 3.828, 18.065], [5.762, -0.006, 18.093], [5.746, 3.843, 18.083], [3.802, -0.001, 19.747], [3.801, 3.838, 19.749], [7.675, 0.019, 19.833], [7.675, 3.818, 19.822], [1.893, 1.922, 20.025], [1.88, 5.765, 19.972], [5.732, 1.922, 19.974], [5.75, 5.763, 19.992]]}, "structure_relaxed_in_r2scan": {"lattice_angstrom": [[7.693, 0.0, 0.0], [0.0, 7.693, 0.0], [-1.975, 3.84, 36.128]], "species": ["Sb", "Sb", "Sb", "Sb", "Cu", "Cu", "Cu", "Cu", "Cu", "Cu", "Cu", "Cu", "Cu", "Cu", "Cu", "Si", "Si", "Si", "Si", "Cu", "Cu", "Si", "Si", "Si", "Si", "Si", "Si", "Si", "Si", "Si", "Si", "Si", "Si", "Si", "Si", "Si", "Si", "Si", "Si", "Si", "Si", "Si", "Si", "Si", "Si", "Si", "Si", "Si", "Si", "Si", "Si", "Si", "Si", "Si", "Si", "Si", "Si", "Si", "Si", "Si", "Si", "Si", "Si", "Si", "Si", "Si", "Si", "Si", "Si", "Si", "Si", "Si", "Si", "Si", "Si", "Si", "Si", "Cu", "Cu", "Si", "Si", "Si", "Si", "Cu", "Cu", "Cu", "Cu", "Cu", "Cu", "Cu", "Cu", "Cu", "Cu", "Cu", "Sb", "Sb", "Sb", "Sb", "Sb", "Sb", "Sb", "Sb", "Cu", "Cu", "Cu", "Cu", "Cu", "Cu", "Cu", "Cu", "Cu", "Cu", "Cu", "Cu", "Cu", "Cu", "Cu", "Cu", "Sb", "Sb", "Sb", "Sb"], "cartesian_positions_angstrom": [[5.781, 3.84, -13.804], [5.78, 0.013, -13.803], [1.972, 7.663, -13.613], [1.971, 3.884, -13.609], [0.118, 1.926, -13.468], [3.799, 1.927, -13.478], [0.076, 5.774, -13.427], [5.669, 5.772, -12.073], [5.798, 1.928, -11.997], [3.856, 3.851, -11.791], [3.857, 7.696, -11.792], [0.016, 3.836, -11.747], [0.02, 0.018, -11.748], [1.948, 5.775, -11.644], [1.938, 1.925, -11.602], [7.554, 5.773, -10.329], [3.968, 5.773, -10.334], [3.998, 1.927, -10.304], [7.572, 1.927, -10.287], [5.762, 7.69, -10.276], [5.76, 3.856, -10.276], [1.917, 5.771, -9.005], [1.941, 1.925, -8.984], [5.76, 5.772, -8.732], [5.779, 1.926, -8.704], [1.926, 3.853, -7.605], [1.926, 7.689, -7.606], [5.774, 3.854, -7.356], [5.772, 7.69, -7.357], [3.79, 3.849, -6.124], [3.789, -0.002, -6.124], [0.063, 3.849, -6.123], [0.062, -0.002, -6.124], [3.846, 5.77, -4.76], [3.846, 1.923, -4.76], [0.0, 5.77, -4.76], [0.0, 1.923, -4.76], [5.77, 1.923, -3.4], [5.77, 5.77, -3.4], [1.923, 1.923, -3.4], [1.923, 5.77, -3.4], [5.77, 3.846, -2.04], [5.77, 7.693, -2.04], [1.923, 3.846, -2.04], [1.923, 7.693, -2.04], [0.0, 0.0, -0.68], [0.0, 3.846, -0.68], [3.846, 0.0, -0.68], [3.846, 3.846, -0.68], [0.0, 1.923, 0.68], [0.0, 5.77, 0.68], [3.846, 1.923, 0.68], [3.846, 5.77, 0.68], [1.923, 5.77, 2.04], [1.923, 1.923, 2.04], [5.77, 5.77, 2.04], [5.77, 1.923, 2.04], [1.923, 7.693, 3.4], [1.923, 3.846, 3.4], [5.77, 7.693, 3.4], [5.77, 3.846, 3.4], [3.846, 3.846, 4.76], [3.846, 0.0, 4.76], [0.0, 3.846, 4.76], [0.0, 0.0, 4.76], [3.786, 5.771, 6.126], [3.785, 1.921, 6.125], [7.751, 5.772, 6.126], [7.751, 1.92, 6.125], [5.767, 1.916, 7.359], [5.768, 5.773, 7.361], [1.922, 5.772, 7.609], [1.922, 1.916, 7.608], [5.763, 3.843, 8.709], [5.782, 7.691, 8.737], [1.907, 3.843, 8.989], [1.932, 7.69, 9.01], [5.779, 5.773, 10.282], [5.78, 1.914, 10.283], [3.97, 3.842, 10.292], [7.543, 3.843, 10.309], [7.574, 7.69, 10.34], [3.988, 7.69, 10.334], [1.91, 3.846, 11.61], [1.901, -0.005, 11.652], [3.828, 5.752, 11.753], [3.83, 1.934, 11.754], [-0.008, 5.766, 11.797], [-0.008, 1.919, 11.797], [5.743, 3.843, 12.003], [5.872, 7.69, 12.08], [3.772, 7.688, 13.436], [0.048, 3.841, 13.486], [3.73, 3.843, 13.476], [1.876, 5.799, 13.62], [1.877, 1.886, 13.616], [5.759, 1.93, 13.813], [5.76, 5.756, 13.812], [3.82, -0.008, 16.153], [3.812, 3.846, 16.15], [7.661, -0.004, 16.104], [7.666, 3.843, 16.18], [1.879, 1.904, 16.332], [1.878, 5.781, 16.352], [5.747, 1.915, 16.404], [5.755, 5.77, 16.404], [3.786, 1.914, 18.079], [3.811, 5.769, 18.08], [7.689, 1.901, 18.09], [7.672, 5.786, 18.095], [1.868, 0.015, 18.051], [1.884, 3.822, 18.045], [5.769, 0.001, 18.061], [5.744, 3.838, 18.06], [3.808, 0.001, 19.736], [3.801, 3.838, 19.736], [7.678, 0.012, 19.807], [7.678, 3.828, 19.787], [1.895, 1.92, 20.037], [1.891, 5.765, 19.959], [5.736, 1.923, 19.986], [5.744, 5.763, 19.988]]}}, {"contact_face": "(101)", "contact_strains_percent": [6.1, -3.9], "area_angstrom2": 59.2, "formula": "Cu28Sb16Si72", "electron_barrier_eV": 0.63, "hole_barrier_eV": 0.49, "interface_energy_J_per_m2": 0.65, "rough_electron_barriers_at_the_semiconductors_upper_and_lower_faces_from_the_field_in_its_middle_eV": [0.74, 0.52], "k_mesh": [4, 4, 1], "largest_force_eV_per_angstrom": 0.044, "relaxation_settled": true, "thickest_mixed_layer_angstrom": 0.0, "contact_atoms": 44, "contact_atoms_over_3.6_angstrom_from_the_semiconductors": 32, "structure_from_the_learned_potential": {"lattice_angstrom": [[7.693, 0.0, 0.0], [0.0, 7.693, 0.0], [0.823, 3.449, 37.817]], "species": ["Cu", "Cu", "Cu", "Cu", "Cu", "Cu", "Sb", "Sb", "Sb", "Sb", "Cu", "Cu", "Si", "Si", "Si", "Si", "Si", "Si", "Si", "Si", "Si", "Si", "Si", "Si", "Si", "Si", "Si", "Si", "Si", "Si", "Si", "Si", "Si", "Si", "Si", "Si", "Si", "Si", "Si", "Si", "Si", "Si", "Si", "Si", "Si", "Si", "Si", "Si", "Si", "Si", "Si", "Si", "Si", "Si", "Si", "Si", "Si", "Si", "Si", "Si", "Si", "Si", "Si", "Si", "Si", "Si", "Si", "Si", "Si", "Si", "Si", "Si", "Si", "Si", "Si", "Si", "Si", "Si", "Si", "Si", "Si", "Si", "Si", "Si", "Cu", "Cu", "Sb", "Sb", "Sb", "Sb", "Cu", "Cu", "Cu", "Cu", "Cu", "Cu", "Cu", "Cu", "Sb", "Sb", "Sb", "Sb", "Cu", "Cu", "Cu", "Cu", "Cu", "Cu", "Cu", "Cu", "Sb", "Sb", "Sb", "Sb", "Cu", "Cu"], "cartesian_positions_angstrom": [[5.455, 4.196, -15.798], [5.455, 0.349, -15.798], [1.804, 6.16, -15.289], [1.804, 2.314, -15.289], [6.961, 6.143, -14.815], [6.961, 2.296, -14.815], [4.254, 6.248, -14.128], [4.254, 2.402, -14.128], [0.827, 0.364, -13.63], [0.827, 4.211, -13.63], [5.864, 4.297, -13.395], [5.863, 0.45, -13.395], [4.534, 3.789, -11.535], [4.533, 7.635, -11.535], [7.025, 3.907, -11.379], [7.025, 0.06, -11.379], [3.965, 1.875, -10.275], [3.965, 5.721, -10.275], [7.6, 5.819, -10.172], [7.6, 1.973, -10.172], [1.957, 1.935, -8.979], [1.957, 5.783, -8.979], [5.751, 5.766, -8.729], [5.752, 1.92, -8.729], [1.939, 0.01, -7.568], [1.94, 3.856, -7.569], [5.761, 7.69, -7.4], [5.761, 3.844, -7.4], [3.817, 3.85, -6.115], [3.817, 0.003, -6.115], [0.035, 3.844, -6.13], [0.035, -0.002, -6.13], [3.846, 5.77, -4.76], [3.846, 1.923, -4.76], [0.0, 5.77, -4.76], [0.0, 1.923, -4.76], [5.77, 1.923, -3.4], [5.77, 5.77, -3.4], [1.923, 1.923, -3.4], [1.923, 5.77, -3.4], [5.77, 3.846, -2.04], [5.77, 7.693, -2.04], [1.923, 3.846, -2.04], [1.923, 7.693, -2.04], [0.0, 0.0, -0.68], [0.0, 3.846, -0.68], [3.846, 0.0, -0.68], [3.846, 3.846, -0.68], [0.0, 1.923, 0.68], [0.0, 5.77, 0.68], [3.846, 1.923, 0.68], [3.846, 5.77, 0.68], [1.923, 5.77, 2.04], [1.923, 1.923, 2.04], [5.77, 5.77, 2.04], [5.77, 1.923, 2.04], [1.923, 7.693, 3.4], [1.923, 3.846, 3.4], [5.77, 7.693, 3.4], [5.77, 3.846, 3.4], [3.846, 3.846, 4.76], [3.846, 0.0, 4.76], [0.0, 3.846, 4.76], [0.0, 0.0, 4.76], [3.882, 5.769, 6.124], [3.882, 1.922, 6.124], [7.655, 5.769, 6.127], [7.656, 1.922, 6.128], [1.924, 5.767, 7.394], [1.925, 1.92, 7.394], [5.765, 5.764, 7.584], [5.765, 1.919, 7.583], [1.915, 3.843, 8.719], [1.915, 7.689, 8.719], [5.769, 7.687, 9.003], [5.768, 3.841, 9.004], [0.122, 7.684, 10.225], [0.121, 3.837, 10.225], [3.717, 3.841, 10.227], [3.718, -0.005, 10.227], [3.065, 5.764, 11.443], [3.064, 1.917, 11.443], [0.63, 5.759, 11.52], [0.631, 1.913, 11.52], [6.996, 1.935, 13.407], [6.996, 5.781, 13.407], [4.417, 5.775, 13.715], [4.417, 1.928, 13.715], [0.809, 0.013, 14.286], [0.809, 3.859, 14.286], [5.866, 0.006, 14.859], [5.866, 3.852, 14.859], [3.291, 0.009, 15.283], [3.291, 3.855, 15.283], [7.282, 1.93, 15.893], [7.282, 5.776, 15.893], [4.599, 5.783, 16.487], [4.599, 1.937, 16.487], [1.964, 5.801, 17.064], [1.964, 1.955, 17.064], [6.175, 3.86, 17.534], [6.175, 0.014, 17.534], [3.48, 3.878, 18.095], [3.48, 0.031, 18.095], [0.918, 3.857, 18.802], [0.918, 0.01, 18.802], [4.868, 5.797, 19.104], [4.868, 1.95, 19.104], [2.305, 5.787, 19.816], [2.305, 1.941, 19.816], [7.294, 5.73, 20.339], [7.294, 1.884, 20.339], [3.855, 3.869, 20.846], [3.855, 0.023, 20.846], [1.172, 3.816, 21.424], [1.173, -0.03, 21.424]]}, "structure_relaxed_in_r2scan": {"lattice_angstrom": [[7.693, 0.0, 0.0], [0.0, 7.693, 0.0], [0.815, 3.389, 37.826]], "species": ["Cu", "Cu", "Cu", "Cu", "Cu", "Cu", "Sb", "Sb", "Sb", "Sb", "Cu", "Cu", "Si", "Si", "Si", "Si", "Si", "Si", "Si", "Si", "Si", "Si", "Si", "Si", "Si", "Si", "Si", "Si", "Si", "Si", "Si", "Si", "Si", "Si", "Si", "Si", "Si", "Si", "Si", "Si", "Si", "Si", "Si", "Si", "Si", "Si", "Si", "Si", "Si", "Si", "Si", "Si", "Si", "Si", "Si", "Si", "Si", "Si", "Si", "Si", "Si", "Si", "Si", "Si", "Si", "Si", "Si", "Si", "Si", "Si", "Si", "Si", "Si", "Si", "Si", "Si", "Si", "Si", "Si", "Si", "Si", "Si", "Si", "Si", "Cu", "Cu", "Sb", "Sb", "Sb", "Sb", "Cu", "Cu", "Cu", "Cu", "Cu", "Cu", "Cu", "Cu", "Sb", "Sb", "Sb", "Sb", "Cu", "Cu", "Cu", "Cu", "Cu", "Cu", "Cu", "Cu", "Sb", "Sb", "Sb", "Sb", "Cu", "Cu"], "cartesian_positions_angstrom": [[5.472, 4.221, -15.808], [5.472, 0.374, -15.808], [1.808, 6.192, -15.302], [1.808, 2.345, -15.302], [6.958, 6.171, -14.873], [6.958, 2.325, -14.873], [4.242, 6.291, -14.11], [4.242, 2.445, -14.11], [0.804, 0.375, -13.648], [0.804, 4.222, -13.648], [5.881, 4.331, -13.418], [5.881, 0.485, -13.418], [4.527, 3.764, -11.552], [4.527, 7.61, -11.552], [7.018, 3.891, -11.401], [7.018, 0.045, -11.401], [3.968, 1.853, -10.278], [3.968, 5.7, -10.278], [7.587, 5.801, -10.182], [7.587, 1.955, -10.182], [1.951, 1.928, -8.986], [1.951, 5.775, -8.986], [5.746, 5.753, -8.728], [5.746, 1.906, -8.728], [1.936, 0.004, -7.576], [1.936, 3.851, -7.576], [5.762, 7.68, -7.403], [5.762, 3.834, -7.402], [3.813, 3.848, -6.118], [3.813, 0.002, -6.118], [0.036, 3.842, -6.132], [0.036, -0.004, -6.132], [3.846, 5.77, -4.76], [3.846, 1.923, -4.76], [0.0, 5.77, -4.76], [0.0, 1.923, -4.76], [5.77, 1.923, -3.4], [5.77, 5.77, -3.4], [1.923, 1.923, -3.4], [1.923, 5.77, -3.4], [5.77, 3.846, -2.04], [5.77, 7.693, -2.04], [1.923, 3.846, -2.04], [1.923, 7.693, -2.04], [0.0, 0.0, -0.68], [0.0, 3.846, -0.68], [3.846, 0.0, -0.68], [3.846, 3.846, -0.68], [0.0, 1.923, 0.68], [0.0, 5.77, 0.68], [3.846, 1.923, 0.68], [3.846, 5.77, 0.68], [1.923, 5.77, 2.04], [1.923, 1.923, 2.04], [5.77, 5.77, 2.04], [5.77, 1.923, 2.04], [1.923, 7.693, 3.4], [1.923, 3.846, 3.4], [5.77, 7.693, 3.4], [5.77, 3.846, 3.4], [3.846, 3.846, 4.76], [3.846, 0.0, 4.76], [0.0, 3.846, 4.76], [0.0, 0.0, 4.76], [3.885, 5.77, 6.122], [3.885, 1.923, 6.122], [7.654, 5.77, 6.129], [7.654, 1.924, 6.129], [1.928, 5.771, 7.395], [1.928, 1.924, 7.395], [5.763, 5.768, 7.584], [5.763, 1.922, 7.584], [1.917, 3.848, 8.717], [1.917, 7.695, 8.717], [5.768, 7.692, 8.993], [5.768, 3.845, 8.993], [0.12, 7.69, 10.214], [0.12, 3.844, 10.214], [3.721, 3.85, 10.228], [3.721, 0.004, 10.228], [3.045, 5.774, 11.436], [3.045, 1.928, 11.436], [0.61, 5.766, 11.514], [0.61, 1.92, 11.514], [7.015, 1.94, 13.431], [7.015, 5.787, 13.431], [4.434, 5.775, 13.694], [4.434, 1.928, 13.694], [0.79, 0.018, 14.365], [0.79, 3.864, 14.365], [5.837, 0.001, 14.884], [5.838, 3.847, 14.884], [3.291, 0.009, 15.254], [3.291, 3.856, 15.253], [7.248, 1.931, 15.907], [7.248, 5.777, 15.907], [4.596, 5.772, 16.49], [4.596, 1.926, 16.49], [1.966, 5.785, 17.079], [1.966, 1.938, 17.079], [6.201, 3.842, 17.54], [6.201, -0.004, 17.54], [3.496, 3.877, 18.1], [3.496, 0.03, 18.1], [0.967, 3.853, 18.824], [0.967, 0.007, 18.824], [4.835, 5.801, 19.127], [4.835, 1.954, 19.127], [2.32, 5.788, 19.83], [2.32, 1.942, 19.83], [7.281, 5.715, 20.308], [7.281, 1.868, 20.308], [3.868, 3.89, 20.853], [3.868, 0.044, 20.853], [1.173, 3.796, 21.431], [1.173, -0.05, 21.431]]}}, {"contact_face": "(001)", "contact_strains_percent": [-3.9, -3.9], "area_angstrom2": 74.0, "formula": "Cu58Sb30Si89", "electron_barrier_eV": 0.47, "hole_barrier_eV": 0.65, "interface_energy_J_per_m2": 0.93, "depth_of_the_deepest_atom_whose_bonding_differs_from_the_bulks_angstrom": 4.1, "k_mesh": [4, 4, 1], "largest_force_eV_per_angstrom": 0.089, "relaxation_settled": true, "thickest_mixed_layer_angstrom": 1.1, "contact_atoms": 88, "contact_atoms_over_3.6_angstrom_from_the_semiconductors": 64, "structure_from_the_learned_potential": {"lattice_angstrom": [[3.846, 7.693, 0.0], [-7.693, 3.846, 0.0], [0.895, 2.163, 43.605]], "species": ["Cu", "Cu", "Cu", "Sb", "Cu", "Cu", "Sb", "Sb", "Sb", "Sb", "Sb", "Cu", "Sb", "Sb", "Sb", "Cu", "Sb", "Si", "Si", "Si", "Si", "Si", "Si", "Si", "Si", "Si", "Si", "Si", "Si", "Si", "Si", "Si", "Si", "Si", "Si", "Si", "Si", "Si", "Si", "Si", "Si", "Si", "Si", "Si", "Si", "Si", "Si", "Si", "Si", "Si", "Si", "Si", "Si", "Si", "Si", "Si", "Si", "Si", "Si", "Si", "Si", "Si", "Si", "Si", "Si", "Si", "Si", "Si", "Si", "Si", "Si", "Si", "Si", "Si", "Si", "Si", "Si", "Si", "Si", "Si", "Si", "Si", "Si", "Si", "Si", "Si", "Si", "Si", "Si", "Si", "Si", "Si", "Si", "Si", "Si", "Si", "Si", "Si", "Si", "Si", "Si", "Si", "Si", "Cu", "Si", "Cu", "Cu", "Si", "Cu", "Si", "Cu", "Cu", "Cu", "Cu", "Cu", "Cu", "Cu", "Cu", "Cu", "Sb", "Cu", "Cu", "Cu", "Sb", "Sb", "Sb", "Sb", "Sb", "Sb", "Sb", "Sb", "Sb", "Cu", "Cu", "Cu", "Cu", "Cu", "Cu", "Cu", "Cu", "Cu", "Cu", "Cu", "Cu", "Cu", "Cu", "Cu", "Cu", "Cu", "Cu", "Cu", "Cu", "Sb", "Sb", "Sb", "Sb", "Sb", "Sb", "Sb", "Sb", "Sb", "Sb", "Cu", "Cu", "Cu", "Cu", "Cu", "Cu", "Cu", "Cu", "Cu", "Cu", "Cu", "Cu", "Cu", "Cu", "Cu"], "cartesian_positions_angstrom": [[0.212, 3.525, -17.532], [-5.126, 4.141, -17.566], [1.042, 8.748, -17.383], [-2.473, 3.766, -17.302], [-4.3, 9.495, -17.225], [-1.977, 6.437, -17.201], [-0.089, 0.651, -17.3], [-4.758, 6.784, -17.187], [0.672, 6.118, -17.081], [-1.608, 9.185, -17.066], [0.296, 2.632, -15.15], [-2.553, 9.434, -14.613], [-2.441, 5.937, -14.583], [2.542, 5.721, -14.538], [-2.375, 1.86, -14.49], [-5.011, 5.871, -14.48], [-5.713, 3.745, -13.217], [-1.984, 7.919, -12.978], [-5.674, 7.568, -12.986], [-1.968, 3.939, -12.95], [1.95, 7.626, -12.88], [0.036, 3.875, -11.683], [-0.047, 7.664, -11.637], [-3.817, 7.71, -11.533], [0.006, 0.035, -11.538], [-3.791, 3.838, -11.5], [-0.018, 5.762, -10.245], [0.013, 1.983, -10.236], [0.027, 9.573, -10.212], [-3.847, 5.783, -10.179], [-3.85, 9.638, -10.185], [1.905, 5.786, -8.855], [-1.903, 1.924, -8.85], [-1.908, 9.614, -8.851], [-1.916, 5.758, -8.842], [-5.776, 5.79, -8.842], [-5.768, 3.851, -7.492], [1.92, 3.864, -7.484], [-1.917, 7.692, -7.486], [-1.922, 3.841, -7.478], [1.928, 7.699, -7.482], [0.003, 7.696, -6.122], [-3.849, 3.848, -6.123], [-3.844, 7.694, -6.125], [-7.688, 3.844, -6.123], [0.001, 3.847, -6.119], [0.0, 9.616, -4.76], [-3.846, 5.77, -4.76], [-3.846, 9.616, -4.76], [0.0, 1.923, -4.76], [0.0, 5.77, -4.76], [1.923, 5.77, -3.4], [-1.923, 1.923, -3.4], [-1.923, 5.77, -3.4], [-1.923, 9.616, -3.4], [-5.77, 5.77, -3.4], [1.923, 7.693, -2.04], [-1.923, 3.846, -2.04], [-1.923, 7.693, -2.04], [-5.77, 3.846, -2.04], [-5.77, 7.693, -2.04], [-3.846, 7.693, -0.68], [-7.693, 3.846, -0.68], [0.0, 3.846, -0.68], [0.0, 7.693, -0.68], [-3.846, 3.846, -0.68], [-3.846, 9.616, 0.68], [0.0, 1.923, 0.68], [0.0, 5.77, 0.68], [0.0, 9.616, 0.68], [-3.846, 5.77, 0.68], [-1.923, 5.77, 2.04], [-1.923, 9.616, 2.04], [-5.77, 5.77, 2.04], [1.923, 5.77, 2.04], [-1.923, 1.923, 2.04], [-1.923, 7.693, 3.4], [-5.77, 3.846, 3.4], [-5.77, 7.693, 3.4], [1.923, 7.693, 3.4], [-1.923, 3.846, 3.4], [0.0, 3.846, 4.76], [0.0, 7.693, 4.76], [-3.846, 3.846, 4.76], [-3.846, 7.693, 4.76], [-3.846, 11.539, 4.76], [-0.023, 5.783, 6.135], [-0.013, 9.601, 6.123], [-3.864, 5.772, 6.108], [-3.842, 9.611, 6.124], [0.05, 1.921, 6.124], [-1.9, 1.875, 7.428], [-1.97, 5.878, 7.48], [1.914, 5.704, 7.477], [-1.931, 9.624, 7.501], [-5.732, 5.747, 7.526], [-1.986, 3.867, 8.691], [2.028, 7.619, 8.852], [-5.743, 7.656, 8.907], [-5.802, 3.826, 8.894], [-2.05, 7.761, 8.943], [-0.123, 3.561, 10.12], [0.042, 7.717, 10.144], [-3.994, 8.614, 10.201], [-3.814, 3.679, 10.201], [-2.144, 1.92, 10.269], [-1.27, 5.587, 10.449], [-3.818, 11.346, 10.376], [1.299, 5.652, 10.586], [-3.583, 5.833, 11.316], [-5.644, 7.064, 11.295], [-2.07, 7.68, 11.358], [-5.683, 4.559, 11.591], [-0.267, 9.464, 11.727], [-0.233, 1.878, 11.751], [-2.889, 9.911, 12.045], [-0.083, 4.409, 12.363], [-2.538, 3.589, 12.4], [0.169, 6.983, 12.436], [2.393, 5.714, 13.119], [-3.915, 7.325, 13.161], [-7.415, 4.095, 13.537], [-1.603, 8.417, 13.675], [-2.192, 1.152, 13.668], [-1.827, 5.764, 13.778], [-4.921, 3.279, 13.835], [1.234, 2.738, 13.869], [-4.214, 6.37, 16.277], [1.197, 5.573, 16.22], [-1.227, 8.609, 16.289], [-7.346, 3.956, 16.27], [-1.9, 3.238, 16.278], [-1.491, 5.885, 16.468], [-3.86, 8.988, 16.65], [1.475, 8.27, 16.366], [-4.574, 3.677, 16.44], [0.739, 2.898, 16.474], [-2.667, 7.413, 18.242], [2.626, 6.727, 18.202], [-3.47, 2.088, 18.157], [-5.793, 5.17, 18.15], [-0.379, 4.4, 18.226], [-3.068, 4.784, 18.2], [-5.439, 7.839, 18.222], [0.005, 7.075, 18.186], [-2.281, 10.187, 18.195], [-0.797, 1.687, 18.167], [-4.252, 6.309, 19.887], [1.147, 5.541, 19.911], [-1.152, 8.621, 19.884], [-7.33, 4.004, 19.871], [-1.936, 3.225, 19.874], [-1.533, 5.915, 20.14], [-3.854, 9.005, 20.096], [1.517, 8.245, 20.11], [-4.623, 3.636, 20.079], [0.748, 2.833, 20.122], [-4.244, 6.326, 22.58], [1.143, 5.567, 22.586], [-1.171, 8.649, 22.553], [-7.311, 3.986, 22.575], [-1.925, 3.21, 22.567], [-1.566, 5.928, 22.81], [-3.837, 9.041, 22.821], [1.524, 8.243, 22.803], [-4.622, 3.602, 22.753], [0.758, 2.812, 22.821], [-2.661, 7.535, 24.471], [2.728, 6.758, 24.531], [-3.503, 2.087, 24.526], [-5.766, 5.049, 24.478], [-0.402, 4.366, 24.458], [-3.096, 4.711, 24.448], [-5.405, 7.893, 24.445], [-0.045, 7.166, 24.451], [-2.246, 10.159, 24.605], [-0.808, 1.636, 24.518]]}, "structure_relaxed_in_r2scan": {"lattice_angstrom": [[3.846, 7.693, 0.0], [-7.693, 3.846, 0.0], [0.919, 2.171, 43.646]], "species": ["Cu", "Cu", "Cu", "Sb", "Cu", "Cu", "Sb", "Sb", "Sb", "Sb", "Sb", "Cu", "Sb", "Sb", "Sb", "Cu", "Sb", "Si", "Si", "Si", "Si", "Si", "Si", "Si", "Si", "Si", "Si", "Si", "Si", "Si", "Si", "Si", "Si", "Si", "Si", "Si", "Si", "Si", "Si", "Si", "Si", "Si", "Si", "Si", "Si", "Si", "Si", "Si", "Si", "Si", "Si", "Si", "Si", "Si", "Si", "Si", "Si", "Si", "Si", "Si", "Si", "Si", "Si", "Si", "Si", "Si", "Si", "Si", "Si", "Si", "Si", "Si", "Si", "Si", "Si", "Si", "Si", "Si", "Si", "Si", "Si", "Si", "Si", "Si", "Si", "Si", "Si", "Si", "Si", "Si", "Si", "Si", "Si", "Si", "Si", "Si", "Si", "Si", "Si", "Si", "Si", "Si", "Si", "Cu", "Si", "Cu", "Cu", "Si", "Cu", "Si", "Cu", "Cu", "Cu", "Cu", "Cu", "Cu", "Cu", "Cu", "Cu", "Sb", "Cu", "Cu", "Cu", "Sb", "Sb", "Sb", "Sb", "Sb", "Sb", "Sb", "Sb", "Sb", "Cu", "Cu", "Cu", "Cu", "Cu", "Cu", "Cu", "Cu", "Cu", "Cu", "Cu", "Cu", "Cu", "Cu", "Cu", "Cu", "Cu", "Cu", "Cu", "Cu", "Sb", "Sb", "Sb", "Sb", "Sb", "Sb", "Sb", "Sb", "Sb", "Sb", "Cu", "Cu", "Cu", "Cu", "Cu", "Cu", "Cu", "Cu", "Cu", "Cu", "Cu", "Cu", "Cu", "Cu", "Cu"], "cartesian_positions_angstrom": [[0.194, 3.478, -17.545], [-5.136, 4.114, -17.553], [1.033, 8.731, -17.362], [-2.498, 3.763, -17.289], [-4.363, 9.44, -17.259], [-2.029, 6.46, -17.258], [-0.109, 0.625, -17.23], [-4.802, 6.718, -17.137], [0.634, 6.097, -17.042], [-1.628, 9.17, -17.063], [0.245, 2.679, -15.107], [-2.476, 9.451, -14.586], [-2.41, 5.942, -14.582], [2.615, 5.742, -14.539], [-2.469, 1.847, -14.488], [-5.014, 5.889, -14.55], [-5.705, 3.784, -13.206], [-1.941, 7.919, -12.957], [-5.653, 7.584, -13.002], [-1.98, 3.92, -12.945], [1.944, 7.631, -12.883], [0.044, 3.875, -11.696], [-0.03, 7.648, -11.61], [-3.798, 7.704, -11.537], [0.001, 0.037, -11.542], [-3.79, 3.851, -11.483], [-0.012, 5.748, -10.232], [0.013, 1.984, -10.241], [0.028, 9.572, -10.21], [-3.838, 5.792, -10.166], [-3.847, 9.632, -10.193], [1.912, 5.782, -8.854], [-1.902, 1.927, -8.85], [-1.908, 9.612, -8.851], [-1.909, 5.755, -8.833], [-5.776, 5.794, -8.844], [-5.767, 3.852, -7.495], [1.924, 3.862, -7.48], [-1.914, 7.691, -7.484], [-1.921, 3.84, -7.473], [1.931, 7.697, -7.486], [0.007, 7.697, -6.122], [-3.849, 3.848, -6.122], [-3.842, 7.694, -6.124], [-7.686, 3.842, -6.124], [0.004, 3.847, -6.117], [0.0, 9.616, -4.76], [-3.846, 5.77, -4.76], [-3.846, 9.616, -4.76], [0.0, 1.923, -4.76], [0.0, 5.77, -4.76], [1.923, 5.77, -3.4], [-1.923, 1.923, -3.4], [-1.923, 5.77, -3.4], [-1.923, 9.616, -3.4], [-5.77, 5.77, -3.4], [1.923, 7.693, -2.04], [-1.923, 3.846, -2.04], [-1.923, 7.693, -2.04], [-5.77, 3.846, -2.04], [-5.77, 7.693, -2.04], [-3.846, 7.693, -0.68], [-7.693, 3.846, -0.68], [0.0, 3.846, -0.68], [0.0, 7.693, -0.68], [-3.846, 3.846, -0.68], [-3.846, 9.616, 0.68], [0.0, 1.923, 0.68], [0.0, 5.77, 0.68], [0.0, 9.616, 0.68], [-3.846, 5.77, 0.68], [-1.923, 5.77, 2.04], [-1.923, 9.616, 2.04], [-5.77, 5.77, 2.04], [1.923, 5.77, 2.04], [-1.923, 1.923, 2.04], [-1.923, 7.693, 3.4], [-5.77, 3.846, 3.4], [-5.77, 7.693, 3.4], [1.923, 7.693, 3.4], [-1.923, 3.846, 3.4], [0.0, 3.846, 4.76], [0.0, 7.693, 4.76], [-3.846, 3.846, 4.76], [-3.846, 7.693, 4.76], [-3.846, 11.539, 4.76], [-0.039, 5.788, 6.117], [-0.012, 9.608, 6.116], [-3.866, 5.772, 6.102], [-3.845, 9.616, 6.112], [0.053, 1.923, 6.127], [-1.898, 1.894, 7.421], [-1.979, 5.892, 7.468], [1.896, 5.718, 7.431], [-1.929, 9.632, 7.488], [-5.731, 5.774, 7.53], [-1.982, 3.89, 8.689], [2.022, 7.612, 8.824], [-5.749, 7.701, 8.892], [-5.82, 3.842, 8.888], [-2.048, 7.783, 8.928], [-0.113, 3.584, 10.106], [0.037, 7.671, 10.119], [-4.007, 8.595, 10.214], [-3.808, 3.693, 10.173], [-2.137, 1.897, 10.199], [-1.256, 5.556, 10.622], [-3.853, 11.322, 10.352], [1.314, 5.623, 10.622], [-3.576, 5.81, 11.344], [-5.652, 7.02, 11.273], [-2.071, 7.718, 11.327], [-5.739, 4.53, 11.488], [-0.256, 9.485, 11.679], [-0.258, 1.903, 11.732], [-2.892, 9.907, 12.046], [-0.043, 4.371, 12.426], [-2.563, 3.657, 12.4], [0.156, 6.997, 12.402], [2.394, 5.744, 13.11], [-3.886, 7.396, 13.068], [-7.436, 4.12, 13.517], [-1.56, 8.443, 13.662], [-2.231, 1.151, 13.647], [-1.79, 5.823, 13.814], [-4.941, 3.329, 13.803], [1.303, 2.715, 13.897], [-4.2, 6.352, 16.288], [1.21, 5.556, 16.224], [-1.23, 8.586, 16.276], [-7.355, 3.92, 16.276], [-1.88, 3.207, 16.261], [-1.465, 5.852, 16.498], [-3.856, 8.972, 16.664], [1.471, 8.249, 16.422], [-4.578, 3.651, 16.466], [0.733, 2.858, 16.494], [-2.653, 7.396, 18.251], [2.632, 6.704, 18.243], [-3.465, 2.084, 18.188], [-5.791, 5.162, 18.171], [-0.364, 4.377, 18.247], [-3.064, 4.756, 18.22], [-5.441, 7.834, 18.249], [0.02, 7.064, 18.212], [-2.271, 10.168, 18.22], [-0.808, 1.667, 18.193], [-4.248, 6.308, 19.888], [1.145, 5.525, 19.955], [-1.151, 8.599, 19.902], [-7.325, 4.004, 19.88], [-1.929, 3.219, 19.901], [-1.527, 5.9, 20.168], [-3.845, 8.988, 20.146], [1.521, 8.228, 20.157], [-4.631, 3.63, 20.103], [0.759, 2.834, 20.168], [-4.231, 6.318, 22.595], [1.14, 5.555, 22.651], [-1.168, 8.629, 22.566], [-7.297, 3.978, 22.594], [-1.931, 3.211, 22.585], [-1.555, 5.921, 22.856], [-3.841, 9.029, 22.866], [1.537, 8.241, 22.835], [-4.614, 3.588, 22.778], [0.76, 2.805, 22.88], [-2.654, 7.528, 24.506], [2.718, 6.749, 24.564], [-3.486, 2.083, 24.55], [-5.761, 5.047, 24.517], [-0.411, 4.334, 24.52], [-3.092, 4.699, 24.488], [-5.404, 7.859, 24.504], [-0.027, 7.171, 24.503], [-2.27, 10.156, 24.622], [-0.793, 1.618, 24.566]]}}], "run_times": ["structure search with the learned potential PET-MAD, 4 runs (116 to 194 atoms): 588 to 972 s each on 16 vCPUs (AMD EPYC).", "r²SCAN relaxation in our DFT code, 3 runs (116 to 177 atoms): 100 to 310 s each on 16 vCPUs (AMD EPYC).", "r²SCAN single point in our DFT code (122 atoms): 665 s on 16 vCPUs (AMD EPYC).", "r²SCAN single point in our DFT code, 2 runs (116 to 177 atoms): 105 to 368 s each on 16 vCPUs (AMD EPYC)."]}